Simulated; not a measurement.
{"formula": "BaPt5", "space_group": "P6/mmm", "property": "surface energy and work function", "of": {"face": "(1 0 -1 1)", "terminations": ["Pt, with Pt at 0.54 Å and BaPt2 at 1.61 Å beneath it as cut", "Pt, with BaPt2 at 1.07 Å beneath it as cut"]}, "method": {"name": "r²SCAN on a slab", "program": "dft", "known_error": "In our r²SCAN tests, work functions were 0.2 eV too low on average and up to 0.7 (37 faces of 16 crystals), and five elements' mean surface energies within 21% of measurement; compounds' are untested."}, "notes": ["The surface stress is rough: in our test on one face of a metal, it went from 0.8 to 1.9 N/m with the mesh and the thickness.", "The cut breaks 27.7 Pt–Pt (2.69 to 3.22 Å) and 22.2 Ba–Pt (3.22 to 3.53 Å) bonds per nm², for the two new faces together.", "The slab's two sides differ, so its energy and stress are their means, and any pair of numbers is in the order of the terminations.", "The slab is bare and stoichiometric. A learned potential (PET-OMat) chose its cut and starting positions, from which r²SCAN relaxed it, with its middle held. A reconstruction may have been missed, and no other thickness was tried.", "The values leave out spin–orbit coupling."], "structure": {"cell": {"a": 5.572, "c": 4.323}, "sites": [["Ba", "1a", 0, 0, 0], ["Pt", "2c", "1/3", "2/3", 0], ["Pt", "3g", 0.5, 0, 0.5]], "relaxed_in": "r²SCAN", "starting_structure": "a calculated one from the Materials Project", "slab": {"atoms": 30, "thickness_A": 16.1, "surface_cell": {"a": 5.57, "b": 7.05, "gamma": 66.7}}}, "values": {"mean_surface_energy_J_per_m2": 1.62, "work_function_eV": [4.61, 3.97], "mean_tensile_surface_stress_averaged_over_directions_N_per_m": 1.5, "outer_atoms_move_out_from_slab_middle_A": [{"Pt": -0.17}, {"Pt": -0.23}]}, "ground_state": {"method": "r²SCAN", "program": "dft", "energy_above_hull_meV_per_atom": 0, "magnetic_order": "none"}, "notes_on_the_results": {"notes": ["Another cut of this face gives 1.62 J/m², as the mean of its two sides.", "Another cut of this face gives 1.63 J/m²."]}, "run_times": {"this_property": ["The learned potential PET-OMat, first guess at the structure, which DFT may not use (6 atoms): 7 s on 4 vCPUs (Intel Xeon).", "The learned potential PET-OMat, screening and relaxations of candidate slabs, 3 runs (at most 112 atoms): from 31 s (1 face) to 3.7 min (12 faces) on 16 vCPUs, summing to 5.2 min.", "r²SCAN relaxation in a fixed cell (18 atoms, 63 k-points, cell with vacuum, 6 steps): 3.9 min on 4 vCPUs (AMD EPYC 7R43).", "r²SCAN relaxation in a fixed cell (36 atoms, 36 k-points, cell with vacuum, 5 steps): 5 s on one H100 GPU.", "r²SCAN relaxation in a fixed cell, 5 runs (cell with vacuum): from 22 s (24 atoms, 49 k-points, 4 steps) to 5.0 min (60 atoms, 24 k-points, 6 steps) on 16 vCPUs (AMD EPYC), summing to 13 min.", "r²SCAN single point, 5 runs: from 10 s (6 atoms, 1,500 k-points) to 95 s (12 atoms, 896 k-points) on 4 vCPUs, summing to 4.2 min.", "r²SCAN single point, 8 runs: from 21 s (24 atoms, 100 k-points, cell with vacuum) to 4.8 min (60 atoms, 48 k-points, cell with vacuum) on 16 vCPUs (AMD EPYC), summing to 15 min.", "Together these used 9.5 vCPU-hours and 5 s of an H100.", "These runs were for 7 cuts of its faces together."]}}